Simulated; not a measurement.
{"material": "Si₀.₄₆₈₇₅Ge₀.₅Sn₀.₀₃₁₂₅/Ge on Ge(110)", "family": "junctions of silicon, germanium and tin", "design": {"substrate": "Ge", "face": "110", "first": "Si0.46875Ge0.5Sn0.03125", "second": "Ge"}, "junction": "Si₀.₄₆₈₇₅Ge₀.₅Sn₀.₀₃₁₂₅/Ge on Ge(110)", "substrate": "Ge", "face": "110", "method": "VASP. Each layer is strained to the substrate's lattice and relaxed in r²SCAN+rVV10. Its band edges are HSE06's, plus the shift that spin–orbit coupling gives the valence edge in r²SCAN. A superlattice of the two, relaxed in r²SCAN, lines them up. An alloy's conduction edge is the centre of its lowest unfolded valley. Its valence edge comes from the centre of its cell's three top levels, split again by the standard three-band formula, with its parents' calculated splitting under this strain and the cell's own strength of spin–orbit coupling.", "check_against_measurements": {"summary": "Against 19 measured junctions on (001), the barrier for holes missed by 0.10 eV on average, which passed narrowly. Most were measured by only one laboratory each, 17 have pure silicon as one side, and only three differ in tin, by up to 10%. The four barriers for electrons all join silicon to alloys with at most 35% germanium, so those in germanium-rich or tin alloys are unchecked, as are junctions of germanium with its tin alloys, the (110) face and the gaps.", "properties": {"barrier for holes": {"bar": "met", "least_change_taken_as_resolved": "0.2 eV"}, "barrier for electrons": {"bar": "missed, with only four measured junctions against the six needed, though those were 0.05 eV off on average", "least_change_taken_as_resolved": "0.2 eV"}}}, "limits": "The atoms are at rest and the interfaces abrupt. Each layer is taken as coherent and uniform, whether or not it could be grown so. This method's gaps are mostly too small, by up to about 0.3 eV in cubic III–V compounds, 0.5 in cubic II–VI ones and 0.9 in ZnO, so it can close a narrow gap that is really open. Against the centre of the top levels in cells of 256 atoms, in r²SCAN without spin–orbit coupling, an alloy's valence edge was mostly within 0.04 eV, but up to 0.12 too low in alloys of very unlike anions, whose highest, partly localised level lay up to 0.18 above it. The small cell also mixes the valleys, so the conduction edge can lie 0.3 eV above the cell's lowest level, and is then uncertain by about 0.1.", "definition": "A barrier is the step in energy that a carrier meets in passing from the first layer into the second, as the mean of the superlattice's two interfaces. For electrons it is the second layer's conduction edge less the first's, and for holes the first layer's valence edge less the second's.", "barriers_eV": {"HSE06": {"electrons": 0.097, "holes": -0.212}, "HSE06 with spin–orbit coupling": {"electrons": 0.097, "holes": -0.273}}, "alignment_as_calculated": "of type II, with electrons in the first layer and holes in the second, whose edges lie 0.62 eV apart, though its smaller barrier is near enough to zero for the method's error to change the type", "first_layer": {"material": "Si0.46875Ge0.5Sn0.03125", "cell": "one special quasirandom structure of 32 atoms", "unstrained_a_by_Vegards_law_A": 5.575, "mean_strain_in_plane_percent": 1.35, "strain_along_growth_axis_percent": -0.73, "mean_tensile_stress_in_plane_GPa": 2.8, "mean_bond_lengths_A": {"Ge–Ge": 2.461, "Ge–Sn": 2.58, "Si–Ge": 2.42, "Si–Si": 2.384, "Si–Sn": 2.538}, "band_gap_eV": {"HSE06": 0.926, "HSE06 with spin–orbit coupling": 0.892}, "HSE06_valleys_above_conduction_edge_eV": {"Δ": [0.0, 0.0, 0.02], "X": [0.1, 0.11, 0.07], "L": [0.12, 0.15, 0.36, 0.34], "Γ": [0.94]}, "splitting_of_top_two_valence_bands_from_its_parents_under_this_strain_eV": 0.129, "small_cells_own_highest_level_above_the_valence_edge_eV": 0.005, "structure_before_relaxing": {"cell_A": [[7.99, 0.0, 0.0], [0.0, 11.3, 0.0], [0.0, 0.0, 7.821]], "symbols": ["Ge", "Ge", "Si", "Si", "Ge", "Si", "Sn", "Ge", "Si", "Si", "Si", "Si", "Si", "Ge", "Si", "Ge", "Ge", "Si", "Ge", "Si", "Ge", "Ge", "Ge", "Ge", "Si", "Ge", "Ge", "Si", "Si", "Si", "Ge", "Ge"], "positions_A": [[0.0, 0.0, 0.978], [0.0, 1.412, 2.933], [1.998, 2.825, 2.933], [1.998, 4.238, 0.978], [0.0, 0.0, 4.888], [0.0, 1.412, 6.844], [1.998, 2.825, 6.844], [1.998, 4.238, 4.888], [0.0, 5.65, 0.978], [0.0, 7.062, 2.933], [1.998, 8.475, 2.933], [1.998, 9.888, 0.978], [0.0, 5.65, 4.888], [0.0, 7.062, 6.844], [1.998, 8.475, 6.844], [1.998, 9.888, 4.888], [3.995, 0.0, 0.978], [3.995, 1.412, 2.933], [5.993, 2.825, 2.933], [5.993, 4.238, 0.978], [3.995, 0.0, 4.888], [3.995, 1.412, 6.844], [5.993, 2.825, 6.844], [5.993, 4.238, 4.888], [3.995, 5.65, 0.978], [3.995, 7.062, 2.933], [5.993, 8.475, 2.933], [5.993, 9.888, 0.978], [3.995, 5.65, 4.888], [3.995, 7.062, 6.844], [5.993, 8.475, 6.844], [5.993, 9.888, 4.888]]}, "structure_after_relaxing": {"cell_A": [[7.99, 0.0, 0.0], [0.0, 11.3, 0.0], [0.0, 0.0, 7.827]], "symbols": ["Ge", "Ge", "Si", "Si", "Ge", "Si", "Sn", "Ge", "Si", "Si", "Si", "Si", "Si", "Ge", "Si", "Ge", "Ge", "Si", "Ge", "Si", "Ge", "Ge", "Ge", "Ge", "Si", "Ge", "Ge", "Si", "Si", "Si", "Ge", "Ge"], "positions_A": [[-0.008, -0.068, 0.97], [0.031, 1.453, 2.917], [2.029, 2.856, 2.904], [2.002, 4.344, 1.086], [-0.008, -0.008, 4.899], [-0.086, 1.344, 6.864], [1.97, 2.834, 6.874], [2.002, 4.344, 4.782], [-0.001, 5.645, 1.027], [0.013, 7.068, 2.921], [1.969, 8.446, 2.906], [1.996, 9.835, 0.979], [0.001, 5.698, 4.847], [0.031, 7.044, 6.865], [2.026, 8.445, 6.879], [1.996, 9.84, 4.892], [3.997, -0.065, 1.029], [3.966, 1.45, 2.916], [5.962, 2.844, 2.905], [5.994, 4.294, 0.983], [3.997, -0.006, 4.839], [4.079, 1.348, 6.863], [6.023, 2.836, 6.881], [5.994, 4.301, 4.891], [3.999, 5.648, 0.971], [3.985, 7.072, 2.922], [6.025, 8.439, 2.903], [5.99, 9.863, 1.0], [3.996, 5.701, 4.903], [3.964, 7.044, 6.865], [5.961, 8.446, 6.878], [5.99, 9.865, 4.867]]}}, "second_layer": {"material": "Ge", "cell": "four atoms", "unstrained_a_by_Vegards_law_A": 5.65, "mean_strain_in_plane_percent": 0.0, "strain_along_growth_axis_percent": -0.0, "mean_tensile_stress_in_plane_GPa": -0.1, "mean_bond_lengths_A": {"Ge–Ge": 2.447}, "band_gap_eV": {"HSE06": 0.812, "HSE06 with spin–orbit coupling": 0.716}, "HSE06_valleys_above_conduction_edge_eV": {"L": [-0.0, -0.0, 0.0, 0.0], "Γ": [0.09], "Δ": [0.24, 0.24, 0.24], "X": [0.44, 0.44, 0.44]}, "r2SCAN_splitting_of_top_two_valence_bands_eV": 0.0, "structure_before_relaxing": {"cell_A": [[3.995, 0.0, 0.0], [0.0, 5.65, 0.0], [0.0, 0.0, 3.995]], "symbols": ["Ge", "Ge", "Ge", "Ge"], "positions_A": [[0.0, 0.0, 0.999], [0.0, 1.412, 2.996], [1.998, 2.825, 2.996], [1.998, 4.238, 0.999]]}, "structure_after_relaxing": {"cell_A": [[3.995, 0.0, 0.0], [0.0, 5.65, 0.0], [0.0, 0.0, 3.995]], "symbols": ["Ge", "Ge", "Ge", "Ge"], "positions_A": [[0.0, 0.0, 0.999], [0.0, 1.412, 2.996], [1.998, 2.825, 2.996], [1.998, 4.238, 0.999]]}}, "superlattice_before_relaxing": {"cell_A": [[7.99, 0.0, 0.0], [0.0, 11.3, 0.0], [0.0, 0.0, 31.634]], "symbols": ["Ge", "Ge", "Si", "Si", "Ge", "Si", "Sn", "Ge", "Si", "Si", "Si", "Si", "Si", "Ge", "Si", "Ge", "Ge", "Si", "Ge", "Si", "Ge", "Ge", "Ge", "Ge", "Si", "Ge", "Ge", "Si", "Si", "Si", "Ge", "Ge", "Ge", "Ge", "Si", "Si", "Ge", "Si", "Sn", "Ge", "Si", "Si", "Si", "Si", "Si", "Ge", "Si", "Ge", "Ge", "Si", "Ge", "Si", "Ge", "Ge", "Ge", "Ge", "Si", "Ge", "Ge", "Si", "Si", "Si", "Ge", "Ge", "Ge", "Ge", "Ge", "Ge", "Ge", "Ge", "Ge", "Ge", "Ge", "Ge", "Ge", "Ge", "Ge", "Ge", "Ge", "Ge", "Ge", "Ge", "Ge", "Ge", "Ge", "Ge", "Ge", "Ge", "Ge", "Ge", "Ge", "Ge", "Ge", "Ge", "Ge", "Ge", "Ge", "Ge", "Ge", "Ge", "Ge", "Ge", "Ge", "Ge", "Ge", "Ge", "Ge", "Ge", "Ge", "Ge", "Ge", "Ge", "Ge", "Ge", "Ge", "Ge", "Ge", "Ge", "Ge", "Ge", "Ge", "Ge", "Ge", "Ge", "Ge", "Ge", "Ge", "Ge"], "positions_A": [[7.982, 11.232, 0.97], [0.031, 1.453, 2.917], [2.029, 2.856, 2.904], [2.002, 4.344, 1.086], [7.982, 11.292, 4.899], [7.904, 1.344, 6.864], [1.97, 2.834, 6.874], [2.002, 4.344, 4.782], [7.99, 5.645, 1.027], [0.013, 7.068, 2.921], [1.969, 8.446, 2.906], [1.996, 9.835, 0.979], [0.001, 5.698, 4.847], [0.031, 7.044, 6.865], [2.026, 8.445, 6.879], [1.996, 9.84, 4.892], [3.997, 11.235, 1.029], [3.966, 1.45, 2.916], [5.962, 2.844, 2.905], [5.994, 4.294, 0.983], [3.997, 11.294, 4.839], [4.079, 1.348, 6.863], [6.023, 2.836, 6.881], [5.994, 4.301, 4.891], [3.999, 5.648, 0.971], [3.985, 7.072, 2.922], [6.025, 8.439, 2.903], [5.99, 9.863, 1.0], [3.996, 5.701, 4.903], [3.964, 7.044, 6.865], [5.961, 8.446, 6.878], [5.99, 9.865, 4.867], [7.982, 11.232, 8.796], [0.031, 1.453, 10.743], [2.029, 2.856, 10.73], [2.002, 4.344, 8.913], [7.982, 11.292, 12.726], [7.904, 1.344, 14.691], [1.97, 2.834, 14.7], [2.002, 4.344, 12.609], [7.99, 5.645, 8.854], [0.013, 7.068, 10.748], [1.969, 8.446, 10.733], [1.996, 9.835, 8.806], [0.001, 5.698, 12.674], [0.031, 7.044, 14.691], [2.026, 8.445, 14.705], [1.996, 9.84, 12.719], [3.997, 11.235, 8.856], [3.966, 1.45, 10.743], [5.962, 2.844, 10.732], [5.994, 4.294, 8.809], [3.997, 11.294, 12.666], [4.079, 1.348, 14.69], [6.023, 2.836, 14.708], [5.994, 4.301, 12.718], [3.999, 5.648, 8.798], [3.985, 7.072, 10.748], [6.025, 8.439, 10.729], [5.99, 9.863, 8.827], [3.996, 5.701, 12.73], [3.964, 7.044, 14.692], [5.961, 8.446, 14.705], [5.99, 9.865, 12.694], [7.99, 0.0, 16.652], [7.99, 1.412, 18.65], [1.998, 2.825, 18.65], [1.998, 4.238, 16.652], [7.99, 0.0, 20.647], [7.99, 1.412, 22.645], [1.998, 2.825, 22.645], [1.998, 4.238, 20.647], [7.99, 0.0, 24.643], [7.99, 1.412, 26.64], [1.998, 2.825, 26.64], [1.998, 4.238, 24.643], [7.99, 0.0, 28.638], [7.99, 1.412, 30.635], [1.998, 2.825, 30.635], [1.998, 4.238, 28.638], [7.99, 5.65, 16.652], [7.99, 7.062, 18.65], [1.998, 8.475, 18.65], [1.998, 9.888, 16.652], [7.99, 5.65, 20.647], [7.99, 7.062, 22.645], [1.998, 8.475, 22.645], [1.998, 9.888, 20.647], [7.99, 5.65, 24.643], [7.99, 7.062, 26.64], [1.998, 8.475, 26.64], [1.998, 9.888, 24.643], [7.99, 5.65, 28.638], [7.99, 7.062, 30.635], [1.998, 8.475, 30.635], [1.998, 9.888, 28.638], [3.995, 0.0, 16.652], [3.995, 1.412, 18.65], [5.993, 2.825, 18.65], [5.993, 4.238, 16.652], [3.995, 0.0, 20.647], [3.995, 1.412, 22.645], [5.993, 2.825, 22.645], [5.993, 4.238, 20.647], [3.995, 0.0, 24.643], [3.995, 1.412, 26.64], [5.993, 2.825, 26.64], [5.993, 4.238, 24.643], [3.995, 0.0, 28.638], [3.995, 1.412, 30.635], [5.993, 2.825, 30.635], [5.993, 4.238, 28.638], [3.995, 5.65, 16.652], [3.995, 7.062, 18.65], [5.993, 8.475, 18.65], [5.993, 9.888, 16.652], [3.995, 5.65, 20.647], [3.995, 7.062, 22.645], [5.993, 8.475, 22.645], [5.993, 9.888, 20.647], [3.995, 5.65, 24.643], [3.995, 7.062, 26.64], [5.993, 8.475, 26.64], [5.993, 9.888, 24.643], [3.995, 5.65, 28.638], [3.995, 7.062, 30.635], [5.993, 8.475, 30.635], [5.993, 9.888, 28.638]]}, "superlattice_after_relaxing": {"cell_A": [[7.99, 0.0, 0.0], [0.0, 11.3, 0.0], [0.0, 0.0, 31.634]], "symbols": ["Ge", "Ge", "Si", "Si", "Ge", "Si", "Sn", "Ge", "Si", "Si", "Si", "Si", "Si", "Ge", "Si", "Ge", "Ge", "Si", "Ge", "Si", "Ge", "Ge", "Ge", "Ge", "Si", "Ge", "Ge", "Si", "Si", "Si", "Ge", "Ge", "Ge", "Ge", "Si", "Si", "Ge", "Si", "Sn", "Ge", "Si", "Si", "Si", "Si", "Si", "Ge", "Si", "Ge", "Ge", "Si", "Ge", "Si", "Ge", "Ge", "Ge", "Ge", "Si", "Ge", "Ge", "Si", "Si", "Si", "Ge", "Ge", "Ge", "Ge", "Ge", "Ge", "Ge", "Ge", "Ge", "Ge", "Ge", "Ge", "Ge", "Ge", "Ge", "Ge", "Ge", "Ge", "Ge", "Ge", "Ge", "Ge", "Ge", "Ge", "Ge", "Ge", "Ge", "Ge", "Ge", "Ge", "Ge", "Ge", "Ge", "Ge", "Ge", "Ge", "Ge", "Ge", "Ge", "Ge", "Ge", "Ge", "Ge", "Ge", "Ge", "Ge", "Ge", "Ge", "Ge", "Ge", "Ge", "Ge", "Ge", "Ge", "Ge", "Ge", "Ge", "Ge", "Ge", "Ge", "Ge", "Ge", "Ge", "Ge", "Ge", "Ge"], "positions_A": [[8.001, 11.258, 0.986], [0.029, 1.457, 2.929], [2.027, 2.845, 2.861], [2.0, 4.255, 0.971], [7.978, 11.277, 4.892], [7.901, 1.335, 6.85], [1.967, 2.829, 6.829], [2.001, 4.351, 4.733], [8.001, 5.607, 1.015], [0.02, 7.053, 2.895], [1.969, 8.437, 2.908], [1.996, 9.867, 1.024], [-0.001, 5.701, 4.828], [0.032, 7.038, 6.846], [2.026, 8.437, 6.868], [1.994, 9.829, 4.888], [3.982, 11.271, 1.016], [3.966, 1.453, 2.915], [5.961, 2.84, 2.902], [5.992, 4.29, 0.983], [3.998, 11.28, 4.823], [4.079, 1.34, 6.842], [6.023, 2.83, 6.863], [5.993, 4.304, 4.879], [3.986, 5.596, 0.987], [3.974, 7.056, 2.908], [6.022, 8.432, 2.852], [5.992, 9.91, 0.977], [3.997, 5.701, 4.893], [3.961, 7.038, 6.854], [5.959, 8.437, 6.857], [5.988, 9.844, 4.837], [7.982, 11.227, 8.783], [0.03, 1.451, 10.728], [2.028, 2.85, 10.704], [2.0, 4.333, 8.881], [7.984, 11.286, 12.706], [7.9, 1.336, 14.674], [1.969, 2.818, 14.688], [2.001, 4.333, 12.591], [7.989, 5.635, 8.826], [0.014, 7.058, 10.714], [1.967, 8.436, 10.701], [1.995, 9.83, 8.786], [0.003, 5.686, 12.633], [0.032, 7.062, 14.619], [2.026, 8.441, 14.642], [1.995, 9.838, 12.674], [3.995, 11.229, 8.837], [3.964, 1.448, 10.718], [5.959, 2.839, 10.707], [5.992, 4.289, 8.787], [3.993, 11.288, 12.636], [4.081, 1.342, 14.66], [6.022, 2.812, 14.657], [5.993, 4.3, 12.689], [3.996, 5.636, 8.776], [3.98, 7.061, 10.721], [6.024, 8.429, 10.703], [5.989, 9.858, 8.803], [3.994, 5.69, 12.7], [3.964, 7.061, 14.633], [5.962, 8.437, 14.655], [5.989, 9.87, 12.661], [7.972, -0.029, 16.634], [7.993, 1.407, 18.634], [2.0, 2.831, 18.698], [2.001, 4.326, 16.778], [7.995, 0.018, 20.654], [7.993, 1.422, 22.66], [1.999, 2.833, 22.69], [1.999, 4.231, 20.695], [7.992, 0.004, 24.656], [7.992, 1.413, 26.656], [1.998, 2.831, 26.669], [1.999, 4.248, 24.678], [7.989, 0.007, 28.66], [7.994, 1.423, 30.654], [1.997, 2.851, 30.661], [1.998, 4.249, 28.659], [7.977, 5.688, 16.665], [7.983, 7.079, 18.674], [1.997, 8.485, 18.643], [1.998, 9.854, 16.601], [7.994, 5.649, 20.662], [7.991, 7.066, 22.662], [1.999, 8.481, 22.654], [1.999, 9.897, 20.649], [7.992, 5.662, 24.67], [7.991, 7.073, 26.673], [1.999, 8.486, 26.672], [1.999, 9.89, 24.661], [7.989, 5.663, 28.675], [7.991, 7.043, 30.706], [1.999, 8.476, 30.698], [1.999, 9.888, 28.684], [4.011, -0.039, 16.664], [3.995, 1.408, 18.649], [5.992, 2.828, 18.65], [5.993, 4.244, 16.651], [3.993, 0.016, 20.664], [3.995, 1.422, 22.669], [5.994, 2.834, 22.665], [5.994, 4.235, 20.657], [3.997, 0.005, 24.663], [3.996, 1.414, 26.665], [5.995, 2.83, 26.664], [5.994, 4.246, 24.665], [3.999, 0.008, 28.669], [3.992, 1.422, 30.667], [5.994, 2.852, 30.686], [5.994, 4.24, 28.665], [4.011, 5.702, 16.633], [4.004, 7.078, 18.66], [5.994, 8.484, 18.702], [5.991, 9.835, 16.678], [3.994, 5.649, 20.652], [3.998, 7.066, 22.654], [5.995, 8.483, 22.667], [5.994, 9.911, 20.679], [3.997, 5.662, 24.663], [3.997, 7.072, 26.665], [5.994, 8.485, 26.666], [5.994, 9.892, 24.666], [3.998, 5.662, 28.666], [3.994, 7.042, 30.694], [5.991, 8.481, 30.686], [5.994, 9.882, 28.672]]}, "run_times": ["r²SCAN+rVV10 relaxation of a strained layer in VASP, 2 runs (4 to 32 atoms): 65 to 1,209 s each on 16 vCPUs (AMD EPYC, Intel Xeon).", "r²SCAN and HSE06 levels of a strained layer in VASP, 2 runs (4 to 32 atoms): 246 to 1,795 s each on 16 vCPUs (AMD EPYC, Intel Xeon).", "r²SCAN levels of a strained layer, without and with spin–orbit coupling, in VASP, 2 runs (4 to 32 atoms): 62 to 608 s each on 16 vCPUs (Intel Xeon).", "r²SCAN relaxation of the superlattice in VASP (128 atoms): 2,988 s on 60 vCPUs (AMD EPYC)."]}